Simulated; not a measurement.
{"formula": "MgAg", "space_group": "Pm-3m", "property": "phonon-limited electrical resistivity", "method": {"name": "Harmonic phonons and their coupling to the electrons by linear response in r²SCAN, without spin–orbit coupling, and then the Boltzmann equation, whose result our own script scales to the converged plasma energy", "program": "dft", "known_error": "In our tests it gave 0.35 to 1.6 times the measured resistivities of 37 compounds, and typically 0.85 times."}, "notes": ["The mesh of phonons stands for a supercell 14 Å wide. The electrons' smearing of 0.4 eV, with which the phonons were calculated, can hide a weak charge-density wave. For the sums over the Fermi surface, the phonons and their coupling were interpolated onto a much denser mesh.", "The wire is a square one along an edge of the cubic cell, whose walls scatter every electron diffusely. Wires in other directions may differ: in our two tests on cubic metals, they gave up to 7% more in NiAl, and about twice as much in ReO₃.", "In our tests on 20 superconductors, λ in r²SCAN was typically 1.5 times the value inferred from experiment."], "caution": "Some of these results are doubtful; see the notes after them.", "structure": {"cell": {"a": 3.304}, "sites": [["Mg", "1a", 0, 0, 0], ["Ag", "1b", 0.5, 0.5, 0.5]], "relaxed_in": "r²SCAN", "starting_structure": "a measured one from the Crystallography Open Database"}, "values": {"resistivity_300K_microohm_cm": 3.8, "resistivity_rise_300K_percent_per_K": 0.35, "resistivity_77K_microohm_cm": 0.72, "resistivity_of_8nm_wire_along_best_of_three_axes_300K_microohm_cm": 13, "current_weighted_mean_free_path_300K_nm": 26, "drude_lifetime_300K_fs": 18, "electronic_thermal_conductivity_by_wiedemann_franz_300K_W_per_m_K": 200, "plasma_energy_eV": 8.6, "root_mean_square_fermi_speed_1e6_m_per_s": 1.38, "states_of_both_spins_at_fermi_level_per_eV_per_atom": 0.27, "electron_phonon_coupling_lambda": 0.24, "transport_electron_phonon_coupling": 0.25, "phonon_energy_below_which_half_of_the_transport_coupling_lies_meV": 9.5, "phonon_energy_below_which_half_of_the_resistivity_at_77K_lies_meV": 8.8}, "measured": ["Measured: resistivity 4.873 μΩ cm."], "ground_state": {"method": "r²SCAN", "program": "dft", "energy_above_hull_meV_per_atom": 0, "magnetic_order": "none"}, "notes_on_the_results": {"notes": ["In μΩ cm, the resistivity is 1207 times the transport coupling, λ_tr, over the square of the plasma energy in eV, times 0.97 for how fully 300 K excites the phonons, and times 0.97 for the rest: the current favours the states that scatter least, and the bands change within kT of the Fermi level. The rise with temperature and the value at 77 K are by Ziman's formula, which at 77 K lay 10 to 80% above the full Boltzmann equation in our tests.", "The mean free path isn't scaled to the converged plasma energy, and its convergence with the mesh for the Fermi surface wasn't checked. With an eighth of the points on the mesh for the Fermi surface, the resistivity comes out within 1%, and the wire's differs by under 1%. The full mesh's density of states is within 3% of the converged one. The phonons' own mesh wasn't refined. At q = (0.5, 0, 0) and q = (0.5, 0.5, 0) in the reciprocal axes of the cell that is given, where a distortion would double the primitive cell, the phonons are merely interpolated, so an instability there could be missed."]}, "run_times": {"this_property": ["r²SCAN single point (2 atoms, 256 k-points): 3 s on 4 vCPUs (Intel Xeon Platinum 8175M).", "r²SCAN relaxation, 2 runs (2 atoms, 2 steps): 5 s (2,916 k-points) and 8 s (5,488 k-points) on 4 vCPUs (Intel Xeon).", "r²SCAN DFPT electron–phonon coupling with its ground state, Boltzmann resistivity and Eliashberg equations (2 atoms, 1,458 k-points, 54-point q-mesh, 35,152-point fine k- and q-mesh): 3.0 min on 16 vCPUs (AMD EPYC).", "Together these used 50 vCPU-minutes."]}}